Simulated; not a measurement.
{"formula": "Gd3CuSnS7", "space_group": "P6_3", "property": "Mössbauer parameters", "of": {"nucleus": "155Gd"}, "method": {"name": "r²SCAN", "program": "dft", "known_error": "In our tests its isomer shifts missed 17 measured ones by 0.02 mm/s on average, of a range of 0.7."}, "notes": ["The parameters are for atoms at rest. Velocities are for the γ ray of 86.5 keV. The coupling is eQVzz, for the ground level's tabulated quadrupole moment Q of +1270 mb (Stone, IAEA, INDC(NDS)-0833, 2021).", "The isomer shift is against a source in SmPd₃, from the density at the nucleus by a straight line that is fitted to the measured shifts of 17 sites. Thirteen of those sites are in closely related silicides, and none is in an oxide. In our tests on three metals, Vzz was 0.4 to 1.6 times the measured one.", "Spin–orbit coupling is left out, which can move the gradients at and beside Gd and Sn. In our tests it moved some heavy elements' by next to nothing, and Bi's in Bi₂Se₃ by over half.", "The gradients are those of the magnetic state, whose order, uneven filling of the orbitals or slight distortion can give a site a gradient or an asymmetry that the structure's symmetry forbids.", "The remaining notes are on the crystal's structure and ground state.", "The gap in r²SCAN is typically 20 to 30% too narrow, by our tests.", "r²SCAN can choose the wrong magnetic order, or give one to a crystal that really has none."], "caution": "The crystal's structure or ground state is in some doubt; see the notes after the results.", "structure": {"cell": {"a": 9.825, "c": 6.261}, "sites": [["Gd", "6c", 0.151, 0.3601, 0], ["Cu", "2a", 0, 0, 0.1086], ["Sn", "2b", "1/3", "2/3", 0.4331], ["S", "2b", "1/3", "2/3", 0.8132], ["S", "6c", 0.0836, 0.5622, 0.2573], ["S", "6c", 0.1133, 0.2588, 0.5777]], "relaxed_in": "r²SCAN", "starting_structure": "a calculated one from the Materials Project"}, "values": {"sites": {"Gd": {"isomer_shift_mm_per_s": 0.59, "quadrupole_coupling_mm_per_s": -4.61, "Vzz_1e21_V_per_m2": -10.5, "asymmetry": 0.36, "Vzz_axis": "at 41° to its shortest bond (to S)"}}}, "ground_state": {"method": "r²SCAN", "program": "dft", "energy_above_hull_meV_per_atom": 0, "magnetic_order": "ferrimagnetic", "kind_of_order_is_decided_in_this_method": false}, "notes_on_the_results": {"notes": ["No hyperfine field is given, since in our tests at Eu and Gd its contact part was 3 to 8 times the whole measured field.", "The remaining notes are on the crystal's structure and ground state.", "The magnetic order is undecided, since the lowest states are too close to rank with confidence."]}, "run_times": {"this_property": ["r²SCAN single point with electric field gradients (24 atoms, 96 k-points, spin-polarised): 2.5 min on 16 vCPUs (AMD EPYC)."]}}